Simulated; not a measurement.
{"formula": "Y2FeNiC", "space_group": "P4/mmm", "property": "plasma frequency and Fermi velocity", "method": {"name": "r²SCAN", "program": "The DFT code and BoltzTraP2 26.3.1", "known_error": "In our tests on 28 metals, its plasma frequencies missed the measured ones by 13% in the median and were mostly too high, most of all in the magnets Fe and FeSn, at 1.7 and 2.6 times the measured."}, "notes": ["BoltzTraP2 interpolated the bands from 280 irreducible k-points. The sums over the Fermi surface are at 300 K, without spin–orbit coupling. The plasma frequency is Drude's, unscreened. All electrons are taken to have one mean free path λ, which isn't calculated. Correlations that make electrons heavier are left out.", "These are the figures of the magnetic order that is given, and can change much with that order.", "The remaining notes are on the crystal's structure and ground state.", "r²SCAN puts the magnetic metals Cr, Fe and Co too low in energy beside many of their compounds, so one that has been made can seem unstable, most of all where that element is among its competing phases.", "r²SCAN can give a metal moments that are too large, or that the real one lacks, and can choose the wrong order."], "values": {"plasma_frequency_eV": 3.12, "rms_fermi_velocity_1e5_m_per_s": 3.52, "resistivity_times_mean_free_path_1e-16_ohm_m2": 19.0, "lowest_plasma_frequency_eV": 2.21, "highest_plasma_frequency_eV": 4.41, "resistivity_times_mean_free_path_along_best_axis_1e-16_ohm_m2": 10.2, "resistivity_times_mean_free_path_along_worst_axis_1e-16_ohm_m2": 33.3}, "structure": {"cell": {"a": 4.91, "c": 3.657}, "sites": [["Y", "2e", 0, 0.5, 0.5], ["Fe", "1a", 0, 0, 0], ["Ni", "1c", 0.5, 0.5, 0], ["C", "1b", 0, 0, 0.5]], "relaxed_in": "r²SCAN", "starting_structure": "a calculated one from the Alexandria database"}, "ground_state": {"method": "r²SCAN", "program": "dft", "energy_above_hull_meV_per_atom": 107, "magnetic_order": "antiferromagnetic"}, "notes_on_the_results": {"notes": ["The plasma frequency is 2.21 eV in the ab plane and 4.41 along c, with a root mean square of 3.12. On their own k-mesh, these sums have 0.53 states per eV and atom at the Fermi level.", "The resistivity times λ is 33.3 × 10⁻¹⁶ Ω m² in the ab plane and 10.2 along c, with a harmonic mean of 19.0."]}, "run_times": {"this_property": ["r²SCAN single point with band energies, 5 runs (10 atoms, 490 k-points, spin-polarised): from 24 s to 47 s (both of those: bands at 320 k-points) on 16 vCPUs (Intel Xeon), summing to 2.6 min.", "BoltzTraP2, band interpolation and Boltzmann transport, 3 runs (10 atoms, 12 bands): from 6 s (50 irreducible k-points) to 6 s (280 irreducible k-points) on 4 vCPUs (AMD EPYC), summing to 18 s.", "Together these used 42 vCPU-minutes."]}}